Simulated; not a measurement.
{"series": "A molecule parts over two of the surface's atoms (the etchant: HX; the proton's relay: none; the surface: bare rutile SnO₂(110); the earlier steps: 1 × HX on one Sn; the atoms to which its halves are drawn: Sn and O)", "what_changes": "the halogen X", "about": "These values are gathered from the members' own records, and the series may have further members that aren't given here. A pair of members is compared in the methods that have both. The methods disagree on it if two put it in opposite orders, each by more than any stated margin, and it's otherwise too close to tell if one is within that margin. Signs are counted likewise. A percentage is null where the mean size is within the margin. Agreement between methods doesn't show that they're right.", "quantities": [{"quantity": "the adsorption energy, in eV", "methods_and_checks": ["Plane-wave PAW DFT on slabs in VASP 6.6.1, with no zero-point terms. A learned potential proposed the structures, r²SCAN+rVV10 converged them, and any other method is a single point on those. This sort of step hasn't been checked against measurements. Where 17 saddles from the same search were set against experiments, mostly for small molecules on silicon and metals, r²SCAN+rVV10's energy from the gas was off by 0.38 eV on average (70% of their mean size), and too low in 16. These checks, and any counts of repeated searches, are from calculations in our DFT code, another code. The quickest 26 of 28 steps that were searched afresh in both codes had the same sort of outcome, though in one a search found only a part of the path. Their r²SCAN+rVV10 barriers and other energies differed by a mean 0.018 eV (under 2%), and by at most 0.05 eV but for two reaction energies (0.13 and 0.28 eV), whose searches probably found different products. The other 2 weren't compared. RPBE has no dispersion term, so can put a state that dispersion binds, as it does a large adsorbed molecule, far too high. The methods' agreement is therefore also counted without it."], "members": [{"member": "F", "note": "Its own record lists a doubt.", "r²SCAN+rVV10": -1.2, "HSE06-D3(BJ)": -1.05, "rev-vdW-DF2": -0.99, "RPBE": -0.55}, {"member": "Cl", "note": "Its own record lists a doubt.", "r²SCAN+rVV10": -0.89, "HSE06-D3(BJ)": -0.85, "rev-vdW-DF2": -0.76, "RPBE": -0.17}, {"member": "Br", "note": "Its own record lists a doubt. Its path starts after some of the surface's atoms have changed their bonds, whose barrier wasn't calculated.", "r²SCAN+rVV10": -0.9, "HSE06-D3(BJ)": -0.9, "rev-vdW-DF2": -0.78, "RPBE": -0.14}], "agreement": {"margin": 0.03, "all methods but RPBE": {"on_each_member's_sign": {"agree": 3, "disagree": 0}, "on_each_pair's_order": {"agree": 2, "disagree": 0, "too_close_to_tell": 1}}, "all methods": {"on_each_member's_sign": {"agree": 3, "disagree": 0}, "on_each_pair's_order": {"agree": 2, "disagree": 0, "too_close_to_tell": 1}}, "HSE06-D3(BJ) against r²SCAN+rVV10": {"on_each_member's_sign": {"agree": 3, "disagree": 0}, "on_each_pair's_order": {"agree": 2, "disagree": 0, "too_close_to_tell": 1}, "mean_difference": 0.0633, "mean_absolute_difference_as_percent_of_the_mean_size": 6.4, "mean_absolute_difference_in_changes_between_members_as_percent_of_their_mean_size": 48.4}, "rev-vdW-DF2 against r²SCAN+rVV10": {"on_each_member's_sign": {"agree": 3, "disagree": 0}, "on_each_pair's_order": {"agree": 2, "disagree": 0, "too_close_to_tell": 1}, "mean_difference": 0.153, "mean_absolute_difference_as_percent_of_the_mean_size": 15.4, "mean_absolute_difference_in_changes_between_members_as_percent_of_their_mean_size": 29.0}, "RPBE against r²SCAN+rVV10": {"on_each_member's_sign": {"agree": 3, "disagree": 0}, "on_each_pair's_order": {"agree": 2, "disagree": 0, "too_close_to_tell": 1}, "mean_difference": 0.71, "mean_absolute_difference_as_percent_of_the_mean_size": 71.2, "mean_absolute_difference_in_changes_between_members_as_percent_of_their_mean_size": 35.5}}}]}